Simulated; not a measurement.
{"formula": "BaNb8O14", "space_group": "Pbam", "property": "effective masses", "method": {"name": "r²SCAN without spin–orbit coupling or phonons, as the bare bands' conductivity masses, averaged over each edge's carriers at 300 K", "program": "The DFT code and BoltzTraP2 26.3.1"}, "notes": ["A carrier's mass is the harmonic mean over directions.", "The distance to the next band is the least at one k-point, among the states within 0.1 eV of the edge."], "caution": "Some of these results are doubtful; see the notes after them.", "values": {"electron_mass_mₑ": 1.3, "electron_masses_by_direction_mₑ": {"along c": 0.79, "along a": 1.9, "along b": 2.1}, "electron_density_of_states_mass_mₑ": 1.6, "effective_density_of_conduction_states_at_300_K_per_cm3": 5.1e+19, "conduction_bottom_at": "Γ", "distance_to_the_next_conduction_band_eV": 0.11, "hole_mass_mₑ": 3.4, "hole_masses_by_direction_mₑ": {"along b": 1.8, "along c": 5.2, "along a": 6.6}, "hole_density_of_states_mass_mₑ": 7.6, "effective_density_of_valence_states_at_300_K_per_cm3": 5.3e+20, "valence_top_at": "Γ", "distance_to_the_next_valence_band_eV": 0.0}, "structure": {"cell": {"a": 9.378, "b": 10.283, "c": 5.956}, "sites": [["Ba", "2a", 0, 0, 0], ["Nb", "4g", 0.119, 0.3351, 0], ["Nb", "4h", 0.1184, 0.8367, 0.5], ["Nb", "8i", 0.1238, 0.5763, 0.2311], ["O", "2b", 0, 0, 0.5], ["O", "2d", 0, 0.5, 0.5], ["O", "4g", 0.2431, 0.1553, 0], ["O", "4h", 0.2305, 0.6788, 0.5], ["O", "8i", 0.0063, 0.7534, 0.2477], ["O", "8i", 0.2435, 0.9126, 0.2508]], "relaxed_in": "r²SCAN", "starting_structure": "a calculated one from the Materials Project"}, "ground_state": {"method": "r²SCAN", "program": "dft", "energy_above_hull_meV_per_atom": 0, "magnetic_order": "none"}, "notes_on_the_results": {"notes": ["The gap of these bands, 0.33 eV, is well under HSE06's with spin–orbit coupling, 0.86, so their edges may be other states than the real ones, or have other shapes.", "The remaining notes are on the crystal's structure and ground state.", "In r²SCAN, a gap as narrow as this crystal's is often half the real one, or less."], "on_the_method": {"known_error": "We have no test on bands as narrow as its holes', whose masses depend strongly on the functional, and whose real carriers often hop as small polarons."}}, "run_times": {"this_property": ["r²SCAN single point with band energies, 7 runs (46 atoms, 54 k-points): from 19 s (bands at 24 k-points) to 8.7 min (bands at 320 k-points) on 16 vCPUs, summing to 22 min.", "BoltzTraP2, band interpolation and Boltzmann transport (46 atoms, 8 bands, 454 irreducible k-points): 8 s on 4 vCPUs (AMD EPYC).", "Together these used 5.9 vCPU-hours."]}}